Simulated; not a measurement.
{"formula": "FeAl2O4", "space_group": "Imma", "property": "relaxed structure and formation energy", "method": {"name": "r²SCAN+U (U = 2.5 eV on Fe)", "program": "dft", "known_error": "On oxides and halides with a U in our tests, it missed measured formation enthalpies by 0.03 eV per atom and volumes by 1% on average. Its competing phases and elements may have used any of our builds. Put on one zero, their energies agreed within 0.13 meV per atom in nine of ten, but about one magnetic run in fifty ended in another state."}, "notes": ["A learned potential took the relaxation's first steps, and DFT finished it. No distortion of lower symmetry was looked for, except any that an order of spins or orbitals brings, so the crystal may be unstable against one.", "The hull is built from a list of measured and predicted phases of these elements, in the same method. Most of those were relaxed by a learned potential and then loosely by DFT, which in a few left the potential's cell as it was.", "The energies of the metals with a U, and of O₂, F₂ and Cl₂, each have a shift that is fitted to measured formation enthalpies.", "A label such as Al1 counts that element's sites, in the structure's order.", "The formation energy is relative to Fe's fitted energy, fcc Al and O₂'s fitted energy.", "The relaxed crystal is itself among the listed phases, one from the Materials Project.", "Its gap is called direct or indirect in the zone of the magnetic cell, which is twice as large as the crystal's primitive cell and folds its bands.", "In our tests on oxides, the gap in r²SCAN with a U missed measured ones by 0.5 eV on average, and was about as often too wide as too narrow.", "r²SCAN+U can choose the wrong magnetic order, or give one to a crystal that really has none."], "caution": "Some of these results are doubtful; see the notes after them.", "values": {"formation_energy_eV_per_atom": -2.787, "energy_above_hull_meV_per_atom": 73, "band_gap_eV": 2.7, "gap_is_direct": true, "least_direct_gap_eV": 2.7, "density_g_per_cm3": 4.29, "volume_Å3_per_atom": 9.62, "magnetic_order": "antiferromagnetic", "kind_of_order_is_decided_in_this_method": true, "net_moment_μB_per_formula_unit": 0.0, "dimensions_of_bonding": 3, "is_polar": false, "nearest_neighbours_Å": {"Al–O": 1.78, "Fe–O": 2.07}, "neighbours": {"Fe": "6 O (4 at 2.07 and 2 at 2.12 Å) [FeO₆ octahedron, angles 84 to 96°]", "Al1": "6 O (2 at 1.90 and 4 at 1.97 Å) [AlO₆ octahedron, angles 85 to 95°]", "Al2": "4 O (2 at 1.78 and 2 at 1.82 Å) [AlO₄ tetrahedron, angles 104 to 111°]", "O1": "2 Al at 1.78 and 1.90 Å and 2 Fe at 2.07 Å", "O2": "3 Al (1 at 1.82 and 2 at 1.97 Å) and 1 Fe at 2.12 Å"}, "shortest_distances_of_other_pairs_Å": {"Fe–Fe": 2.82, "Fe–Al": 2.89, "Al–Al": 2.91}, "lowest_mixture_of_other_formulas": [{"formula": "Fe9Al15O32", "space_group": "C2/m", "share_of_atoms": 0.842, "formation_energy_eV_per_atom": -2.78, "structure_is_from": "the Materials Project"}, {"formula": "Al2O3", "space_group": "R-3c", "share_of_atoms": 0.15, "formation_energy_eV_per_atom": -3.397, "structure_is_from": "the Materials Project"}, {"formula": "Fe", "share_of_atoms": 0.007}], "energy_above_that_mixture_meV_per_atom": 65}, "measured": ["Measured on FeAl2O4 (hercynite, Fd-3m): density 4.3 g/cm³.", "Measured on FeAl2O4 (hercynite, Fd-3m): density 4.32 g/cm³.", "Measured on FeAl2O4 (spinel, Fd-3m): density 4.26 g/cm³ (X-ray density from cell).", "Measured on FeAl2O4 (Fd-3m): formation enthalpy -1995 kJ/mol, or -2.954 eV/atom (298 K, Barin's thermochemical tables).", "Measured on FeAl2O4 (Fd-3m): formation enthalpy -1995.3 kJ/mol (298 K).", "Measured on FeAl2O4 (hercynite, Fd-3m): formation enthalpy -1950.5 kJ/mol, or -2.8879 eV/atom (298 K).", "Measured on Al2FeO4 (Fd-3m): volume 9.69 Å³/atom (diffraction)."], "structure": {"cell": {"a": 5.63, "b": 5.813, "c": 8.232}, "sites": [["Fe", "4c", 0.25, 0.25, 0.25], ["Al", "4a", 0, 0, 0], ["Al", "4e", 0, 0.25, 0.6355], ["O", "8h", 0, 0.0087, 0.7691], ["O", "8i", 0.2354, 0.25, 0.9924]], "relaxed_in": "r²SCAN+U (U = 2.5 eV on Fe)", "before_relaxation": {"source": "a calculated one from the Alexandria database", "space_group": "Imma", "cell": {"a": 5.71, "b": 5.871, "c": 8.277}, "sites": [["Fe", "4c", 0.25, 0.25, 0.25], ["Al", "4a", 0, 0, 0], ["Al", "4e", 0, 0.25, 0.6357], ["O", "8h", 0, 0.0078, 0.7685], ["O", "8i", 0.2355, 0.25, 0.9922]]}}, "notes_on_the_results": {"notes": ["Through its 6 O, Fe shares edges with 2 Fe and 4 Al, and corners with 6 Al. Through its 6 O, Al1 shares edges with 4 Fe and 2 Al, and corners with 6 Al (Al–O–Al 125 to 130°). Through its 4 O, Al2 shares corners with 6 Fe and 6 Al (Al–O–Al 125 to 130°).", "The crystal lies 73 meV per atom above another structure of this formula, one from the Materials Project in space group I4_1/amd. That structure has a formation energy of −2.860 eV per atom and 9.7 Å³ per atom, and is listed with 14 atoms in its primitive cell. On its own mesh of k-points, that structure's gap is 2.8 eV in r²SCAN+U (a full calculation may find another magnetic order, and a gap that differs by about 1 eV).", "The lowest calculated mixture of competing phases rests on the fitted energy of Fe, with which that metal's compounds are usually off by 0.1 eV for each of its atoms, and seldom by over 0.3. Alloys and other metal-rich compounds of Fe are left out in r²SCAN+U, and one of them might lower the mixture.", "Occupations of the d shells' natural orbitals, out of 1 for each spin, with U = 2.5 eV on Fe: Fe, majority 1.00 × 2, 0.99 × 3 and minority 0.98, 0.13, 0.11, 0.04, 0.03.", "The electrons with a U may settle in several states, and this is the lowest that a search found in this cell."]}, "run_times": {"relaxation_and_ground_state": ["The learned potential PET-OMat, first guess at the structure, which DFT may not use (14 atoms): 9 s on 4 vCPUs (Intel Xeon).", "r²SCAN+U single point, 16 runs: from 5 s (14 atoms, 48 k-points, light settings) to 35 s (28 atoms, 24 k-points, spin-polarised, light settings) on 4 vCPUs (Intel Xeon), summing to 4.3 min.", "r²SCAN+U single point, 2 runs (spin-polarised): 14 s (28 atoms, 150 k-points) and 16 s (14 atoms, 300 k-points) on 16 vCPUs (Intel Xeon).", "r²SCAN+U search for the lowest filling of the orbitals, 2 runs (spin-polarised, light settings): 13 s (28 atoms, 12 k-points) and 96 s (14 atoms, 3×3×3 k-mesh) on 4 vCPUs (Intel Xeon).", "r²SCAN+U relaxation, 2 runs (spin-polarised): 10 s (14 atoms, 4×4×4 k-mesh, 6 steps) and 14 s (28 atoms, 36 k-points, 5 steps) on 16 vCPUs (Intel Xeon).", "r²SCAN+U single point with band energies, 2 runs (28 atoms, 150 k-points, spin-polarised): 16 s (bands at 4 k-points) and 18 s (bands at 72 k-points) on 16 vCPUs (Intel Xeon).", "Together these used 49 vCPU-minutes."]}}